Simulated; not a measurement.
{"formula": "HfTeSe", "space_group": "C2/m", "property": "electric field gradients and quadrupole couplings", "method": {"name": "r²SCAN+rVV10", "program": "dft", "known_error": "In our tests on 74 crystals, 83 quadrupole couplings of various elements lay typically 10% from the measured ones, and within 25% four times in five, though small ones can be far off."}, "notes": ["The gradients are for atoms at rest. Vzz is the tensor's principal value of largest size. A coupling is the size of eQVzz/h, for the isotope's tabulated quadrupole moment Q (Stone, IAEA, INDC(NDS)-0833, 2021).", "Spin–orbit coupling is left out, which can move the gradients at and beside Hf and Te. In our tests it moved some heavy elements' by next to nothing, and Bi's in Bi₂Se₃ by over half."], "caution": "The crystal's structure or ground state is in some doubt; see the notes after the results.", "structure": {"cell": {"a": 14.508, "b": 3.871, "c": 6.683, "beta": 115.22}, "sites": [["Hf", "4i", 0.2502, 0, 0.2592], ["Te", "4i", 0.1137, 0, 0.7936], ["Se", "4i", 0.3649, 0, 0.6938]], "relaxed_in": "r²SCAN+rVV10", "starting_structure": "a calculated one from the Alexandria database"}, "values": {"sites": {"Hf": {"Vzz_1e21_V_per_m2": -6.75, "asymmetry": 0.17, "Vzz_axis": "at 54° to its shortest bond (to Se)", "isotope": "177Hf", "quadrupole_coupling_size_MHz": 550, "highest_NQR_line_MHz": 118}, "Te": {"Vzz_1e21_V_per_m2": -3.92, "asymmetry": 0.57}, "Se": {"Vzz_1e21_V_per_m2": 1.51, "asymmetry": 0.38}}}, "ground_state": {"method": "r²SCAN+rVV10", "program": "dft", "energy_above_hull_meV_per_atom": 4, "magnetic_order": "none"}, "notes_on_the_results": {"notes": ["The remaining notes are on the crystal's structure and ground state.", "In r²SCAN+rVV10, a gap as narrow as this crystal's is often half the real one, or less."]}, "run_times": {"this_property": ["r²SCAN+rVV10 single point with electric field gradients, 2 runs (6 atoms): 22 s (1,296 k-points) and 26 s (2,592 k-points) on 16 vCPUs (AMD EPYC)."]}}